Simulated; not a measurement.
{"formula": "Rh2Al9", "space_group": "P2_1/c", "property": "optical response and colour of a metal", "method": {"name": "r²SCAN", "program": "dft", "known_error": "In our tests on 21 metals, its reflectance near 633 nm missed the measured one by 4 percentage points in the median, but by 19 to 28 in copper, TiN and AuAl₂, and in an earlier test by 38 in VN."}, "notes": ["The spectrum is that of independent particles, without local fields or spin–orbit coupling. The free electrons' damping isn't calculated, but taken as 0.1 eV. The transitions between bands are smeared by 0.1 eV, and their lifetimes, which would smooth peaks and dips, are left out.", "A reflectance is a flat surface's at normal incidence, and the colour is that of its mirror reflection in daylight. They and ε are means over polarisations. The film is free-standing and has that mean ε, and the sunlight is AM1.5G. The sphere is far smaller than the wavelength, and a value for a range is a mean over photon energy. The dip is the lowest clear local minimum from 390 to 750 nm, and its place is only rough.", "The lowest plasmon is taken as the first energy at which ε₁ rises through zero with an ε₂ under 2, or under 5 if that zero is sharp. The strongest peak of energy loss can lie far higher. Over 8 eV ε₁ often grazes zero, so the plasmon can be many eV wide, and another zero could have counted. Its energy hasn't been tested against measurement."], "structure": {"cell": {"a": 6.322, "b": 6.422, "c": 8.677, "beta": 95.13}, "sites": [["Rh", "4e", 0.2638, 0.1229, 0.8313], ["Al", "2a", 0, 0, 0], ["Al", "4e", 0.0966, 0.7121, 0.2264], ["Al", "4e", 0.2133, 0.1064, 0.5396], ["Al", "4e", 0.3883, 0.6956, 0.4965], ["Al", "4e", 0.4018, 0.0226, 0.2698]], "relaxed_in": "r²SCAN", "starting_structure": "a measured one from the Crystallography Open Database"}, "values": {"unscreened_plasma_energy_of_free_electrons_eV": 3.5, "least_unscreened_plasma_energy_over_polarisations_eV": 2.71, "polarisation_of_plasmon_and_onset": "in the direction in which the crystal conducts best", "lowest_plasmon_eV": 17.8, "interband_onset_eV": null, "reflectance_percent": {"450 nm": 63, "550 nm": 58, "633 nm": 57, "650 nm": 58}, "permittivity_at_633_nm": {"ε1": 3.6, "ε2": 28}, "dip_in_reflectance": {"wavelength_nm": 620, "reflectance_percent": 57}, "interband_ε2": {"0.5 eV": 59, "0.75 eV": 40, "1 eV": 40, "1.25 eV": 41, "1.5 eV": 35, "2 eV": 28, "3 eV": 23, "5 eV": 8.3}, "colour_CIELAB": {"L*": 81, "a*": 1, "b*": -4, "C*": 4}, "sunlight_absorbed_by_an_opaque_piece_percent": 39, "daylight_through_a_10_nm_film_percent": 14, "width_of_hyperbolic_range_eV": 0.0, "absorption_of_a_small_sphere_in_water_um2_per_um3": {"400 to 700 nm": 9.1, "700 to 1350 nm": 3.6}, "mean_interband_ε2_from_800_to_2500_nm": 41}, "ground_state": {"method": "r²SCAN", "program": "dft", "energy_above_hull_meV_per_atom": 0, "magnetic_order": "none"}, "notes_on_the_results": {"notes": ["The free electrons' plasma energy is 3.50 eV (4.2 nearly perpendicular to the bc plane, 3.4 at 8° from c and 2.7 along b). The plasmon is given for light polarised in the direction in which the crystal conducts best. That polarisation's ε₁ first rises through zero at 1.00 eV, but with an ε₂ of 38 that is too damped to count as a plasmon. The lowest zero that is sharp, or has little loss, is the plasmon at 17.80 eV.", "For light polarised in the direction in which the crystal conducts best, the ε₂ of the transitions between bands is already over 1 at 0.3 eV, the lowest energy that is looked at, so no onset is given. A clear window, in which it stays under 1 just above the plasmon, is looked for only where the plasmon lies under 5 eV.", "At 633 nm, depending on the polarisation, the reflectance runs from 56 to 61%, a contrast of 5 points.", "The absorption of a small sphere of it in water has no strong, clear peak between 0.5 and 5 eV, but rises to 60 μm² per μm³ by 5 eV. The sphere's plasmon needs ε₁ near −3.5 and a small ε₂.", "From 1.21 eV to 1.89 eV, ε₁ is negative for one polarisation and positive for another, and that is the widest of several such stretches. But to count as hyperbolic it has to be larger in size than ε₂ in both, and no such range is 0.05 eV wide. Within that stretch it comes nearest at 1.68 eV, where ε is −2.7 + 36i at 20° from c and 10 + 33i along b."]}, "run_times": {"this_property": ["r²SCAN single point with independent-particle optics (22 atoms, 168 k-points, 125 empty bands): 29 min on 16 vCPUs (Intel Xeon)."]}}